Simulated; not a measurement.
{"formula": "Ce2Te4O11Cl2", "space_group": "P-1", "property": "Bader charges", "method": {"name": "r²SCAN, with Bader's analysis of the density", "program": "our DFT code", "known_error": "In our tests on over 100 crystals, our DFT code's and VASP's mean charges of an element differed by 0.01 e in the median, and by about 0.3 e at most, in perchlorates, where our DFT code's match a calculation with all the electrons."}, "notes": ["Sites are numbered by element in the order of the structure's list, and are given only where an element's atoms differ by 0.05 e or more.", "A Bader charge is not an oxidation state: in a salt it's usually smaller, and in an alloy it also counts how the atoms share the space.", "Our own script averages the atoms' charges, and gives any maximum of the density on a bond between two like atoms of a non-metal or metalloid to those atoms.", "The values leave out spin–orbit coupling.", "The remaining notes are on the crystal's structure and ground state.", "The gap in r²SCAN is typically 20 to 30% too narrow, by our tests.", "With spin–orbit coupling a gap in r²SCAN is usually too narrow, so it needn't be nearer the real one than the gap without."], "caution": "The crystal's structure or ground state is in some doubt; see the notes after the results.", "values": {"mean_charges_e": {"Ce": 2.52, "Te": 2.4, "Cl": -0.69, "O": -1.2}, "charges_of_unlike_sites_e": {"Te1": 2.39, "Te2": 2.38, "Te3": 2.37, "Te4": 2.44, "O1": -1.21, "O2": -1.18, "O3": -1.21, "O4": -1.21, "O5": -1.18, "O6": -1.2, "O7": -1.18, "O8": -1.24, "O9": -1.21, "O10": -1.25, "O11": -1.18}, "mean_basin_volumes_Å3": {"Ce": 15.7, "Te": 20.5, "Cl": 33.0, "O": 16.6}}, "structure": {"cell": {"a": 8.168, "b": 9.762, "c": 10.615, "alpha": 109.41, "beta": 108.99, "gamma": 98.22}, "sites": [["Ce", "2i", 0.1185, 0.3898, 0.3815], ["Ce", "2i", 0.3791, 0.1179, 0.1132], ["Te", "2i", 0.0364, 0.7392, 0.0475], ["Te", "2i", 0.2453, 0.9841, 0.6935], ["Te", "2i", 0.3005, 0.4648, 0.7605], ["Te", "2i", 0.4922, 0.234, 0.5021], ["Cl", "2i", 0.1343, 0.9019, 0.3922], ["Cl", "2i", 0.3935, 0.6192, 0.1222], ["O", "2i", 0.0087, 0.3532, 0.1507], ["O", "2i", 0.0653, 0.8193, 0.653], ["O", "2i", 0.1018, 0.4908, 0.6192], ["O", "2i", 0.1562, 0.175, 0.9742], ["O", "2i", 0.2113, 0.9121, 0.0911], ["O", "2i", 0.3255, 0.2418, 0.3322], ["O", "2i", 0.3265, 0.5932, 0.4395], ["O", "2i", 0.3392, 0.3633, 0.5879], ["O", "2i", 0.3819, 0.0036, 0.8874], ["O", "2i", 0.4216, 0.884, 0.6562], ["O", "2i", 0.4437, 0.6574, 0.8214]], "relaxed_in": "r²SCAN", "starting_structure": "a measured one from the Crystallography Open Database"}, "ground_state": {"method": "r²SCAN", "program": "our DFT code", "energy_above_hull_meV_per_atom": 0, "magnetic_order": "none"}, "notes_on_the_results": {"notes": ["The remaining notes are on the crystal's structure and ground state.", "The ground state's band edges weren't searched for again with spin–orbit coupling, so its gap with that may be too wide."]}, "run_times": {"this_property": ["Our DFT code, r²SCAN single point with Bader charges (38 atoms, 80 k-points): 94 s on 16 vCPUs (AMD EPYC)."]}}